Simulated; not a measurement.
{"formula": "ZnAl2SeS3", "space_group": "P1", "property": "effective masses", "method": {"name": "r²SCAN without spin–orbit coupling or phonons, as the bare bands' conductivity masses, averaged over each edge's carriers at 300 K", "program": "The DFT code and BoltzTraP2 26.3.1", "known_error": "In our tests against HSE06 with spin–orbit coupling, r²SCAN's mean masses were 8% off for the electrons of 12 semiconductors and 13% off for the holes of nine, which were mostly too light."}, "notes": ["A carrier's mass is the harmonic mean over directions.", "The distance to the next band is the least at one k-point, among the states within 0.1 eV of the edge.", "Coordinates of k are in the reciprocal axes of the conventional cell.", "The remaining notes are on the crystal's structure and ground state.", "The gap in r²SCAN is typically 20 to 30% too narrow, by our tests."], "structure": {"cell": {"a": 5.372, "b": 5.39, "c": 6.426, "alpha": 113.88, "beta": 114.01, "gamma": 90.69}, "sites": [["Zn", "1a", 0, 0, 0], ["Al", "1a", 0.5086, 0.491, 0.0001], ["Al", "1a", 0.7641, 0.2562, 0.5094], ["Se", "1a", 0.3849, 0.8654, 0.2738], ["S", "1a", 0.1333, 0.1308, 0.7469], ["S", "1a", 0.6261, 0.6108, 0.747], ["S", "1a", 0.875, 0.3784, 0.2555]], "relaxed_in": "r²SCAN", "starting_structure": "a calculated one from the Open Quantum Materials Database"}, "values": {"electron_mass_mₑ": 0.38, "electron_masses_by_direction_mₑ": {"at 5° from [110]": 0.23, "along [1−10]": 0.46, "at 5° from the normal to the ab plane": 0.74}, "electron_density_of_states_mass_mₑ": 0.44, "effective_density_of_conduction_states_at_300_K_per_cm3": 7.2e+18, "conduction_bottom_at": "Γ", "distance_to_the_next_conduction_band_eV": 0.07, "hole_mass_mₑ": 1.5, "hole_masses_by_direction_mₑ": {"at 8° from [110]": 0.67, "at 17° from the normal to the ab plane": 2.2, "at 15° from [1−10]": 8.7}, "hole_density_of_states_mass_mₑ": 2.4, "effective_density_of_valence_states_at_300_K_per_cm3": 9.1e+19, "valence_top_at": "zone-boundary point k = (0.5, −0.5, 0)", "distance_to_the_next_valence_band_eV": 0.13}, "ground_state": {"method": "r²SCAN", "program": "dft", "energy_above_hull_meV_per_atom": 8, "magnetic_order": "none"}, "run_times": {"this_property": ["r²SCAN single point with band energies, 5 runs (7 atoms, 72 k-points): from 8 s to 12 s (both of those: bands at 320 k-points) on 16 vCPUs (AMD EPYC), summing to 52 s.", "BoltzTraP2, band interpolation and Boltzmann transport (7 atoms, 5 bands, 726 irreducible k-points): 12 s on 4 vCPUs (AMD EPYC).", "Together these used 15 vCPU-minutes."]}}